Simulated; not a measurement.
{"formula": "Ba2ZnF6", "space_group": "I4/mmm", "property": "point defect", "of": {"defect": "F vacancy", "site": ["F", "4d", 0, 0.5, 0.25]}, "method": {"name": "r²SCAN supercell at one k-point, searched from several starting structures in PBEsol, corrected for its size, and set against HSE06's band edges", "program": "VASP 6.6.1, with our DFT code for the band edges and the permittivity, and pydefect 0.10.1 for the correction", "known_error": "Seven anion vacancies' levels were 0.6 eV from measured ones on average; formation energies were 0.5 eV off for Schottky and Frenkel pairs, nearly all in halides, and a like calculation of neutral oxygen vacancies was 0.8 eV off."}, "notes": ["The remaining notes are on the crystal's structure and ground state.", "The gap of a halide in r²SCAN is typically 25 to 35% too narrow, by our tests."], "caution": "Some of these results are doubtful; see the notes after them.", "structure": {"cell": {"a": 4.122, "c": 15.965}, "sites": [["Ba", "4e", 0, 0, 0.3496], ["Zn", "2a", 0, 0, 0], ["F", "4c", 0, 0.5, 0], ["F", "4d", 0, 0.5, 0.25], ["F", "4e", 0, 0, 0.1212]], "relaxed_in": "r²SCAN", "starting_structure": "a calculated one from the Materials Project"}, "values": {"stable_charges": null, "transition_levels": null, "formation_energy_with_fermi_level_at_valence_band_top_eV": null, "formation_energy_with_fermi_level_in_mid_gap_eV": null}, "ground_state": {"method": "r²SCAN", "program": "our DFT code", "energy_above_hull_meV_per_atom": 4, "magnetic_order": "none"}, "notes_on_the_results": {"notes": ["Charges from +1 to −1 were calculated, in a supercell of 81 atoms whose images lie 11.8 Å apart. There, at one mean-value k-point, away from Γ, VASP relaxed seven defect structures with PBEsol, and then, with r²SCAN, the best at each charge that the defect held. A relaxation stops, often at its first step in the second functional, once it is predicted to gain under 4 meV more in the first or 8 meV in the second, and that gain is counted. One that runs out of steps may have up to 50 meV left. The size correction (after Kumagai and Oba) uses a static permittivity of 14.6 to 15.9 by axis. Of three sites it is on the one that is lowest at a charge of +1, by 0.19 and 0.52 eV in PBEsol. Its other charges were started only there, and on another site its levels may differ.", "The band edges are HSE06's, by our DFT code, 7.3 eV apart. Aligned by the mean electrostatic potential, HSE06's valence-band top lies 1.30 eV below r²SCAN's, and its conduction-band bottom 0.38 eV above r²SCAN's, whose gap is 5.65 eV with the supercell's settings. Unless it is said below, a deep level stays put while those edges move, so its depth changes by that edge's shift.", "The defect's levels aren't settled, since at a charge of −1 the whole cell rearranged. Started from the same rearrangement, the perfect supercell gains nothing that matters in PBEsol, so the rearrangement is the defect's own, and reaches too far for this cell.", "The study goes on without counting those runs of the defect, so none of the numbers below is settled. That leaves no calculated state at a charge of −1, though one there may be stable. It may lie far lower, so any formation energy below may be far too high, and any charge beyond those that were calculated is a guess. As the Fermi level rises through the gap, the defect's charge goes from +1 to 0. (+1/0) is shallow: no deeper state of its electron was found, and a hydrogen-like model with a calculated band mass of 0.59 free-electron masses binds it by roughly 0.033 eV.", "At a charge of +1, its 4 nearest Ba (at first 2.60 Å away) move about 0.15 Å outwards, and its 8 nearest F (at first 2.91 Å away) move about 0.2 Å inwards.", "Formation energy, not settled: −0.20 eV with the Fermi level in mid-gap (−3.87 eV at the valence-band top and 3.44 eV at the conduction-band bottom), under the conditions of growth that favour the defect most, with a chemical potential, counted from the element at 0 K, of −3.96 eV for F, in equilibrium with elemental Zn, solid BaF₂ from the Materials Project and solid Ba₆Zn₇F₂₆ from the Materials Project. Under the conditions that favour it least, it costs 2.87 eV more. Where the energy is below zero, the defect would form until it had moved the Fermi level. These energies put the crystal 4 meV per atom above its competing phases of other formulas, which is within the functional's error, so it is taken as level with them, which narrows the chemical potentials' range or fixes them.", "At a charge of −1 at least one starting structure didn't settle, or rearranged the whole cell, and is left out.", "These further numbers aren't settled. A state at a charge of −1 isn't counted, since the whole cell rearranged. If it is counted, then by r²SCAN's own states, at +1 and −1, (+1/−1) lies 1.90 eV below the conduction-band bottom.", "Another form of this crystal is 5 meV per atom lower, so this one may be unstable to a distortion that this supercell can't hold."]}, "run_times": {"this_property": ["Our DFT code, r²SCAN single point (9 atoms, 64 k-points): 5 s on 4 vCPUs (AMD EPYC).", "Our DFT code, HSE06 single point with band energies (9 atoms, 75 k-points, bands at 1 k-point): 26 s on 16 vCPUs (AMD EPYC).", "Our DFT code, r²SCAN single point with band energies (9 atoms, 147 k-points, bands at 4 k-points): 6 s on 4 vCPUs (AMD EPYC).", "Our DFT code, r²SCAN DFPT Γ-point phonons, permittivity and Born charges with their ground state (9 atoms, 64 k-points, further k-points of its own for the field's response): 30 s on 4 vCPUs (AMD EPYC).", "pydefect, finite-size charge corrections, 8 runs: 2 to 3 s each on 4 vCPUs (AMD EPYC), summing to 20 s.", "Its runs, timed or not, include those on the perfect crystal, and any on an element, but not those behind its hull of competing phases."]}}